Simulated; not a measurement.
{"material": "amorphous SiO₂/largely crystalline HfO₂ with an oxide layer of Nd", "family": "dipole layers between amorphous silica and largely crystalline hafnia", "design": {"dopant": "Nd", "codopant": null, "share": 50}, "added_cations_1e14_per_cm2": {"Nd": 7.26}, "method": "Learned potentials made this structure. NEP89 quenched the two films, and PET-MAD relaxed them, and then, with every mass set to 25 u, melted the middle of the stack at 5000 K, held it at 3200 K for 4.5 ps, cooled it to 1400 K in 9 ps and then to 100 K, and relaxed it. r²SCAN in our DFT code at 500 eV (PAW, Γ point, dipole correction) then relaxed it for up to 12 steps, towards 0.12 eV/Å. Atoms tagged 0 stayed where the potentials put them, and those tagged 2 moved as one body. The undoped stacks' and crystalline oxides' values were calculated beforehand in our DFT code, with the same PAW files. A threshold shift is the vacuum step of a blank, which is the same stack with a layer of HfO₂, less this stack's. The learned potential is poor for open 4f shells, so it melted La in place of Nd, and only the DFT relaxation tells the two apart. There Nd is trivalent, with its 4f electrons held in the core, so their levels are left out of the gap.", "check_against_measurements": "This method missed its check: for six elements, differences between mean shifts were 0.32 V off, where 0.25 was allowed and predicting no change gives 0.44. That supports a large change's direction, and not its size. The other quantities are unchecked. No measured shift was compared for Nd.", "limits": "There is no silicon channel, gate metal or fixed charge, and the layer was put at the interface by hand. The potentials have no explicit long-range electrostatics. PET-MAD's energies favour large dipoles more than r²SCAN's do, so it probably exaggerates differences between layers. The slab's free faces can set its gap. The melt's height is fixed by an assumed volume for each oxide, which the added thickness mostly repeats.", "note": "This is one small glass. Its step scatters from glass to glass by 0.6 to 1.2 V, depending on the layer, so only the mean of many is a prediction. A state's shares are as our DFT code divides it among the atoms, and another division would give other shares.", "caution": "Some of these results are doubtful; see the notes after them.", "zero_of_the_shifts": "The blank only adds HfO₂ to HfO₂, which should shift nothing, yet its vacuum step lies 0.26 ± 0.05 V from that of the stack with no layer, for an unknown cause. So the zero of these shifts is unsure by about that much, and those from the blank were mostly more negative than the measured ones.", "threshold_shift_of_all_cells_V": {"mean": -0.508, "standard_error": 0.069, "cells": 127, "mean_from_the_stack_with_no_layer": -0.242}, "r2SCAN": {"vacuum_step_hafnia_less_silica_eV": -1.012, "slab_gap_eV": 3.69, "highest_filled_state_shares": {"Si": 0.0, "O": 0.94, "Hf": 0.02, "Nd": 0.03}, "lowest_empty_state_shares": {"Si": 0.0, "O": 0.46, "Hf": 0.53, "Nd": 0.01}, "threshold_shift_V": -0.149, "largest_force_left_eV_per_angstrom": 0.061, "dopants": {"Nd": {"effective_coordination_number": 5.2, "oxygen_bond_angstrom": 2.375, "share_of_its_oxygens_on_Si": 0.41, "share_of_its_oxygens_on_Hf": 0.71}}, "Si_O_Si_bridges": 41, "oxygens_on_one_Si": 14, "O_O_bonds": 0}, "structure_from_the_learned_potentials": {"cell_angstrom": [10.5, 10.5, 30.0], "elements": "Si Si O O Si O Si O Si Si O O O O O O Si O O Si O O Si O O O O O Si O O O O Si O O Si Si O O Si O Si Si O O Si Si O O O O O O Si O O O O O O O Si O O Si O Si Si O O Si O O O O O O Hf O Hf O O O Hf O O O O O O O Hf O O Hf O O O Hf O Hf Hf Hf Hf O Hf O Hf Hf O Hf O O O O O Hf O O Hf Hf O O Hf Hf O O O O O O O O O Hf Hf O O O Hf O Hf Hf O Nd O Nd O O O Nd Nd Nd O Nd O Nd O O O O Nd O", "tags": "01010000111000011101111001001111111001100001110001010110001110011110111022211112211121111122122211112122122121122121211221212111121112221121111211111111111111111111", "positions_angstrom": [[4.026, 0.804, 6.263], [8.362, 2.43, 12.273], [7.85, 9.579, 5.417], [5.947, 5.046, 9.859], [6.425, 9.243, 6.174], [7.815, 1.216, 8.63], [9.622, 6.257, 6.092], [5.628, 2.714, 8.91], [4.258, 7.62, 11.21], [2.95, 2.483, 10.687], [8.761, 5.416, 11.828], [0.784, 2.546, 5.572], [5.471, 4.987, 5.623], [0.204, 5.222, 5.391], [9.85, 6.064, 7.71], [2.622, 7.521, 11.17], [6.753, 1.824, 9.7], [1.694, 10.158, 9.783], [6.724, 6.075, 7.684], [6.346, 6.504, 9.227], [10.158, 4.462, 9.726], [3.904, 1.22, 10.976], [10.036, 4.624, 11.34], [9.876, 7.841, 5.745], [8.093, 5.905, 5.582], [5.028, 7.346, 9.736], [2.8, 4.302, 5.511], [1.184, 4.244, 7.584], [8.786, 8.042, 10.658], [7.416, 2.67, 10.915], [1.584, 6.225, 9.246], [2.177, 2.109, 9.313], [8.802, 0.925, 12.609], [4.821, 4.071, 9.182], [3.778, 3.864, 10.417], [3.598, 0.368, 7.796], [8.024, 10.09, 8.54], [1.266, 6.805, 10.729], [4.549, 9.186, 11.466], [4.524, 2.376, 6.107], [1.084, 0.961, 5.875], [5.212, 10.276, 5.79], [9.383, 9.387, 5.986], [9.663, 8.536, 13.384], [9.849, 3.065, 11.831], [0.398, 9.399, 12.867], [1.238, 4.073, 5.972], [2.177, 0.593, 8.585], [4.113, 4.438, 7.764], [6.198, 0.446, 10.36], [6.049, 7.687, 5.776], [4.787, 6.696, 12.427], [2.629, 0.649, 5.394], [8.537, 9.508, 9.971], [4.98, 0.121, 14.401], [6.734, 9.429, 7.776], [9.28, 9.691, 7.592], [1.032, 0.646, 7.463], [7.667, 7.089, 9.953], [0.908, 5.511, 11.709], [10.366, 7.641, 10.528], [10.432, 10.447, 5.293], [4.257, 4.004, 6.206], [5.478, 0.612, 12.938], [6.821, 6.64, 14.464], [0.594, 5.91, 14.534], [0.145, 8.192, 18.408], [0.467, 5.274, 8.604], [5.029, 0.191, 11.44], [8.517, 8.25, 12.236], [10.123, 7.026, 13.884], [6.55, 6.152, 6.089], [5.441, 9.824, 23.895], [7.907, 8.405, 22.552], [2.892, 9.948, 24.008], [4.781, 4.875, 14.884], [3.79, 1.61, 17.882], [9.518, 9.992, 20.047], [2.023, 1.098, 16.153], [10.414, 9.976, 24.051], [9.743, 1.401, 23.698], [3.159, 4.813, 18.295], [0.203, 4.8, 21.922], [5.784, 4.765, 19.036], [9.51, 4.739, 23.565], [4.644, 7.134, 19.209], [0.104, 8.104, 21.916], [0.366, 4.303, 14.249], [7.567, 5.472, 17.323], [8.869, 2.67, 19.848], [3.003, 6.605, 23.936], [7.931, 4.553, 22.381], [5.068, 1.35, 19.719], [0.507, 3.064, 23.845], [8.376, 6.431, 24.026], [6.663, 10.009, 22.325], [9.874, 6.074, 19.706], [3.546, 0.849, 14.818], [5.244, 5.241, 21.841], [4.827, 6.932, 15.012], [5.471, 1.349, 22.089], [6.541, 6.631, 18.646], [4.146, 8.287, 23.446], [1.836, 3.06, 22.319], [8.263, 0.927, 19.193], [2.659, 8.314, 22.032], [1.548, 10.011, 22.402], [2.436, 6.631, 20.262], [4.198, 1.101, 23.699], [0.575, 10.133, 18.619], [7.368, 6.861, 20.562], [9.568, 8.08, 23.603], [0.316, 6.491, 23.907], [7.953, 8.1, 18.376], [2.736, 4.852, 22.091], [6.792, 0.099, 20.373], [5.724, 1.791, 24.707], [4.093, 5.114, 20.055], [2.014, 9.803, 17.085], [8.594, 3.011, 24.407], [6.872, 6.379, 22.508], [2.422, 2.972, 18.519], [7.982, 0.921, 22.977], [0.252, 1.186, 22.083], [4.266, 4.988, 23.6], [10.482, 3.546, 16.18], [6.509, 1.793, 18.447], [0.327, 1.626, 15.253], [1.05, 1.539, 17.975], [3.422, 3.065, 23.769], [5.105, 8.53, 21.671], [0.018, 5.84, 16.098], [5.948, 7.538, 16.746], [5.495, 6.817, 23.882], [2.676, 1.196, 22.177], [1.63, 6.515, 22.338], [10.148, 4.146, 19.926], [9.212, 0.291, 17.571], [5.954, 4.344, 24.387], [3.938, 3.018, 20.126], [3.573, 8.466, 20.251], [4.423, 10.001, 19.334], [9.187, 7.911, 19.901], [6.783, 2.858, 23.467], [7.623, 3.135, 13.506], [8.475, 0.905, 15.163], [2.181, 6.101, 14.408], [8.347, 7.312, 16.08], [0.508, 4.149, 18.082], [2.059, 2.593, 12.011], [8.938, 9.154, 14.686], [4.509, 9.428, 17.047], [6.344, 3.682, 16.92], [0.501, 0.64, 11.512], [8.601, 3.011, 16.348], [2.846, 3.916, 13.997], [1.856, 9.776, 20.234], [6.726, 5.26, 12.712], [3.449, 7.413, 16.46], [6.064, 0.532, 15.538], [1.384, 3.161, 20.309], [4.745, 9.013, 14.553], [1.704, 6.552, 17.703], [2.185, 3.193, 16.218]]}, "structure_after_r2SCAN": {"cell_angstrom": [10.5, 10.5, 30.0], "elements": "Si Si O O Si O Si O Si Si O O O O O O Si O O Si O O Si O O O O O Si O O O O Si O O Si Si O O Si O Si Si O O Si Si O O O O O O Si O O O O O O O Si O O Si O Si Si O O Si O O O O O O Hf O Hf O O O Hf O O O O O O O Hf O O Hf O O O Hf O Hf Hf Hf Hf O Hf O Hf Hf O Hf O O O O O Hf O O Hf Hf O O Hf Hf O O O O O O O O O Hf Hf O O O Hf O Hf Hf O Nd O Nd O O O Nd Nd Nd O Nd O Nd O O O O Nd O", "tags": "01010000111000011101111001001111111001100001110001010110001110011110111022211112211121111122122211112122122121122121211221212111121112221121111211111111111111111111", "positions_angstrom": [[4.026, 0.804, 6.263], [8.294, 2.406, 12.251], [7.85, 9.579, 5.417], [5.954, 5.051, 9.862], [6.425, 9.243, 6.174], [7.815, 1.216, 8.63], [9.622, 6.257, 6.092], [5.628, 2.714, 8.91], [4.203, 7.634, 11.179], [2.958, 2.496, 10.666], [8.656, 5.386, 11.785], [0.784, 2.546, 5.572], [5.471, 4.987, 5.623], [0.204, 5.222, 5.391], [9.85, 6.064, 7.71], [2.578, 7.492, 11.18], [6.722, 1.79, 9.674], [1.678, 10.229, 9.823], [6.724, 6.075, 7.684], [6.335, 6.516, 9.224], [10.124, 4.449, 9.698], [3.966, 1.329, 11.108], [9.951, 4.619, 11.308], [9.876, 7.841, 5.745], [8.093, 5.905, 5.582], [4.991, 7.33, 9.726], [2.8, 4.302, 5.511], [1.184, 4.244, 7.584], [8.765, 8.073, 10.659], [7.35, 2.628, 10.904], [1.577, 6.223, 9.247], [2.278, 2.128, 9.253], [8.768, 0.918, 12.599], [4.823, 4.072, 9.182], [3.784, 3.891, 10.428], [3.598, 0.368, 7.796], [8.024, 10.09, 8.54], [1.219, 6.795, 10.725], [4.437, 9.212, 11.394], [4.524, 2.376, 6.107], [1.084, 0.961, 5.875], [5.212, 10.276, 5.79], [9.383, 9.387, 5.986], [9.706, 8.624, 13.322], [9.771, 3.052, 11.797], [0.432, 9.496, 12.809], [1.238, 4.073, 5.972], [2.177, 0.593, 8.585], [4.113, 4.438, 7.764], [6.134, 0.396, 10.262], [6.049, 7.687, 5.776], [4.755, 6.726, 12.403], [2.629, 0.649, 5.394], [8.539, 9.537, 9.968], [5.02, 0.046, 14.323], [6.734, 9.429, 7.776], [9.28, 9.691, 7.592], [1.032, 0.646, 7.463], [7.638, 7.133, 9.947], [0.833, 5.489, 11.67], [10.326, 7.627, 10.503], [10.432, 10.447, 5.293], [4.257, 4.004, 6.206], [5.622, 0.49, 12.884], [6.764, 6.497, 14.314], [0.615, 5.974, 14.35], [-0.019, 8.424, 18.098], [0.467, 5.274, 8.604], [5.028, 0.178, 11.41], [8.511, 8.354, 12.221], [10.188, 7.092, 13.663], [6.55, 6.152, 6.089], [5.229, 10.065, 23.627], [7.695, 8.646, 22.284], [2.68, 10.189, 23.74], [4.762, 4.756, 14.649], [3.615, 1.785, 17.652], [9.35, 10.183, 19.786], [2.085, 1.159, 16.005], [10.202, 10.216, 23.783], [9.531, 1.642, 23.43], [2.907, 5.022, 18.084], [-0.018, 5.031, 21.65], [5.555, 4.916, 18.677], [9.298, 4.98, 23.298], [4.548, 7.385, 18.948], [-0.112, 8.329, 21.648], [0.325, 4.366, 14.098], [7.665, 5.529, 17.279], [8.684, 2.892, 19.608], [2.791, 6.846, 23.668], [7.719, 4.794, 22.114], [4.886, 1.558, 19.358], [0.295, 3.305, 23.577], [8.164, 6.672, 23.758], [6.451, 10.25, 22.057], [9.865, 6.331, 19.411], [3.62, 0.862, 14.688], [5.044, 5.471, 21.567], [4.67, 6.856, 14.762], [5.259, 1.59, 21.822], [6.449, 6.718, 18.398], [3.934, 8.528, 23.179], [1.624, 3.301, 22.051], [8.092, 1.147, 18.957], [2.447, 8.555, 21.764], [1.336, 10.252, 22.134], [2.304, 6.875, 19.983], [3.986, 1.342, 23.431], [0.433, 10.331, 18.375], [7.266, 7.04, 20.295], [9.356, 8.321, 23.335], [0.104, 6.732, 23.639], [7.81, 8.233, 18.031], [2.524, 5.094, 21.824], [6.607, 0.333, 20.1], [5.512, 2.032, 24.439], [3.92, 5.334, 19.762], [2.018, 9.907, 16.975], [8.382, 3.252, 24.139], [6.66, 6.62, 22.241], [2.246, 3.166, 18.3], [7.77, 1.162, 22.709], [0.037, 1.435, 21.818], [4.054, 5.229, 23.333], [10.43, 3.52, 15.962], [6.371, 2.034, 18.144], [0.33, 1.629, 15.079], [0.909, 1.714, 17.693], [3.21, 3.306, 23.502], [4.924, 8.746, 21.417], [-0.009, 6.002, 15.884], [5.842, 7.395, 16.491], [5.283, 7.058, 23.615], [2.464, 1.437, 21.91], [1.418, 6.756, 22.07], [9.96, 4.377, 19.64], [9.068, 0.497, 17.354], [5.742, 4.585, 24.119], [3.755, 3.228, 19.86], [3.418, 8.698, 19.994], [4.288, 10.177, 19.027], [9.038, 8.122, 19.583], [6.571, 3.099, 23.2], [7.498, 3.1, 13.454], [8.421, 0.891, 15.076], [2.214, 6.091, 14.172], [8.262, 7.27, 15.841], [0.35, 4.292, 17.823], [1.977, 2.612, 11.927], [9.013, 9.173, 14.674], [4.444, 9.238, 16.865], [6.38, 3.854, 16.616], [0.45, 0.741, 11.515], [8.53, 3.062, 16.09], [2.75, 3.892, 13.859], [1.683, 10.031, 19.998], [6.602, 5.131, 12.601], [3.305, 7.376, 16.225], [6.097, 0.342, 15.497], [1.163, 3.373, 20.056], [4.676, 8.957, 14.421], [1.471, 6.72, 17.529], [2.134, 3.282, 15.999]]}, "notes_on_the_results": {"known_limit": "Where our DFT code holds a lanthanide's 4f shell in the core, it uses pslibrary's PAW files with an added f projector. That projector was set by agreement with VASP, so a repeat in VASP isn't wholly independent. "}, "run_times": ["melt and quench of 2 cells with the learned potential PET-MAD, 64 runs (164 atoms): 2,869 to 5,592 s each on 4 vCPUs (AMD EPYC, Intel Xeon).", "r²SCAN relaxation in our DFT code, 127 runs (164 atoms): 146 to 1,504 s each on 16 vCPUs (AMD EPYC, Intel Xeon).", "HSE06 single point in our DFT code, 4 runs (164 atoms): 504 to 680 s each on 16 vCPUs (AMD EPYC, Intel Xeon)."]}